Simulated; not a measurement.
{"formula": "Na5ReO6", "space_group": "C2/m", "property": "band gap under pressure", "method": {"name": "r²SCAN, from cells of slightly less and more volume with the shape and atoms relaxed, at 0 K", "program": "dft", "known_error": "In our tests of r²SCAN on nine mostly stiff crystals without moments, the gap's dE/d ln V was on average 1.0 eV from the measured one and its dE/dP 7 meV per GPa, though a soft crystal's error per GPa can be many times that."}, "notes": ["The slopes leave out spin–orbit coupling, which can change them.", "The remaining notes are on the crystal's structure and ground state.", "The gap in r²SCAN is typically 20 to 30% too narrow, by our tests."], "caution": "Some of these results are doubtful; see the notes after them.", "values": {"gap_slope_with_pressure_meV_per_GPa": 11.3, "gap_slope_with_log_volume_eV": -0.73, "least_direct_gap_slope_with_log_volume_eV": -0.73, "hydrostatic_bulk_modulus_GPa": 64.8}, "structure": {"cell": {"a": 5.639, "b": 9.668, "c": 5.564, "beta": 110.62}, "sites": [["Na", "2a", 0, 0, 0], ["Na", "4g", 0, 0.3271, 0], ["Na", "4h", 0, 0.1662, 0.5], ["Re", "2d", 0, 0.5, 0.5], ["O", "4i", 0.2968, 0, 0.7045], ["O", "8j", 0.2088, 0.3613, 0.7136]], "relaxed_in": "r²SCAN", "starting_structure": "a calculated one from the Materials Project"}, "ground_state": {"method": "r²SCAN", "program": "dft", "energy_above_hull_meV_per_atom": 0, "band_gap_eV": 2.73, "band_gap_with_spin_orbit_eV": 2.64, "magnetic_order": "none"}, "notes_on_the_results": {"notes": ["With 2% less and more volume (steps of 0.02 in ln V), and the shape and atoms relaxed, the pressure changes by +1.37 and −1.22 GPa, which is a bulk modulus of 64.8 GPa. Each 1% of volume changes a by 0.34%, b by 0.33% and c by 0.36%, and the angles too.", "The r²SCAN gap changes by +15 meV when squeezed and by −14 meV when stretched, so dE/d ln V is −0.73 eV and dE/dP is 11.3 meV per GPa.", "The gap stays direct, so the least direct gap has nearly the same slope.", "A slope of under 1 eV in the volume is within the method's error, so even its sign is unsure."]}, "run_times": {"this_property": ["r²SCAN relaxation in a fixed cell, 7 runs (12 atoms, 288 k-points): from 9 s (1 step) to 15 s (4 steps) on 16 vCPUs (AMD EPYC), summing to 86 s.", "r²SCAN single point with band energies, 3 runs (12 atoms, 4×4×4 k-mesh): from 14 s (bands at 81 k-points) to 15 s (bands at 76 k-points) on 4 vCPUs (AMD EPYC), summing to 43 s.", "Together these used 26 vCPU-minutes."]}}